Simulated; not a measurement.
{"material": "amorphous Bi₆₃Te₃₇ oxide", "family": "optical oxide films and glasses", "design": {"base": "Te", "second": "Bi", "second_percent": 63, "third": null, "third_percent": 0, "fourth": null, "fourth_percent": 0}, "nominal_atomic_percent": {"Bi": 23.46, "O": 62.76, "Te": 13.78}, "method": "One cell of this glass, which learned potentials quenched from the melt and DFT then relaxed. One cell's values scatter about the glass's. Springs kept the hot anions from pairing. So fast a quench leaves more disorder than a real glass has, and the composition may really crystallise or unmix. VASP then calculated the cells in r²SCAN+rVV10 at one k-point, without spin. A cell counts as relaxed if no force is over 0.15 eV/Å. A learned potential proposes how the ions follow a strain or a field, and directions in which it slides are pinned. That can leave one cell's modulus a fifth too high. The moduli are Voigt's averages, an upper bound. Neighbours are counted within 1.32 times the cation's usual distance to its three nearest anions, and their means are over the cations. The mean bond length averages each kind of bond's median. The formation energy is from the elements' crystals and molecules, whose runs had their own cutoff and k-meshes, with no correction. The electrons' responses are plain r²SCAN's. The spectrum is of independent electrons on a finer mesh, with the empty bands raised by HSE06's shift. Tauc's line is fitted where α is 30,000 to 200,000 per cm, and no gap is given where it ends well below the cells' lowest transitions. The index is at 633 nm, from ε∞ in a finite field, with that spectrum's dispersion.", "check_against_measurements": {"summary": "Against measurements on dense films and bulk glasses of oxides and oxynitrides, this method's mean error, and its root-mean-square error in a change, were: density 1% low and 5% (45 cases); Young's modulus 18% low and 21% (29 cases); index 1% high and 3% (34 cases); dielectric constant κ 3% low and 37% (76 cases); Tauc gap 13% low and 23% (31 cases, and 1 with no value). Over amorphous materials of all sorts, they were 1% high and 2% for 50 bond lengths, and 1% high and 13% for 53 coordination numbers. No formation energy or thermal conductivity was compared.", "properties": {"density": {"bar": "met", "least_change_taken_as_resolved": "12%"}, "Young's modulus": {"bar": "missed, with an error in a change of 21% (23% among films), against a bar of 11% and 64% for predicting no change", "least_change_taken_as_resolved": "26%"}, "refractive index": {"bar": "missed, with an error in a change of 4.1% among films, against a bar of 3.5% and 19% for predicting no change", "least_change_taken_as_resolved": "7%"}, "dielectric constant κ": {"bar": "missed, with an error in a change of 37% (45% among films), against a bar of 15% and 90% for predicting no change", "least_change_taken_as_resolved": "57%"}, "Tauc gap": {"bar": "missed, with an error in a change of 23%, against a bar of 9% and 39% for predicting no change", "least_change_taken_as_resolved": "26%"}, "mean bond length": {"bar": "missed, with an error in a change of 2.7% among films, against a bar of 2% and 22% for predicting no change", "least_change_taken_as_resolved": "4%"}, "mean coordination number": {"bar": "missed, with an error in a change of 13% (15% among films), against a bar of 10% and 69% for predicting no change", "least_change_taken_as_resolved": "17%"}}}, "atoms_in_the_cell": {"Bi": 24, "O": 64, "Te": 14}, "density_g_per_cm3": 7.612, "youngs_modulus_gpa": 48.559, "mean_coordination": 5.0, "mean_bond_length_angstrom": 2.237, "formation_energy_ev_per_atom": -1.259, "bulk_modulus_gpa": 37.09, "shear_modulus_gpa": 18.942, "failures": [], "structure_from_the_learned_potential": {"cubic_cell_side_angstrom": 12.173, "positions_angstrom": {"Bi": [[2.472, 7.391, 2.978], [0.173, 2.823, 10.533], [7.626, 1.262, 6.844], [4.796, 11.55, 4.124], [5.819, 10.147, 9.458], [12.002, 7.528, 6.675], [7.74, 4.346, 2.231], [4.959, 3.371, 5.35], [8.873, 7.444, 0.129], [2.838, 0.859, 6.791], [0.928, 4.474, 4.784], [2.394, 4.406, 7.943], [11.525, 4.277, 1.444], [6.984, 4.869, 10.168], [5.257, 7.654, 12.137], [10.587, 10.955, 7.264], [2.445, 8.605, 9.368], [7.215, 11.016, 0.296], [10.125, 6.934, 3.621], [8.427, 4.679, 6.468], [11.154, 5.965, 9.784], [11.904, 11.413, 10.86], [6.435, 7.223, 3.503], [3.983, 4.286, 2.279]], "O": [[6.305, 11.782, 10.732], [8.589, 0.244, 8.687], [1.215, 5.425, 0.726], [4.033, 0.125, 8.421], [9.846, 10.64, 4.518], [9.64, 2.966, 2.63], [2.862, 2.448, 9.564], [1.035, 9.434, 10.948], [9.956, 6.212, 1.644], [8.181, 10.979, 6.705], [7.772, 5.786, 8.388], [7.192, 2.634, 3.565], [8.365, 5.59, 3.902], [4.628, 1.016, 5.556], [11.707, 8.903, 3.19], [9.107, 11.783, 11.457], [0.455, 9.953, 6.521], [9.461, 7.756, 9.716], [6.707, 9.033, 11.072], [1.475, 0.03, 9.611], [4.572, 1.459, 2.602], [8.932, 2.865, 7.65], [1.27, 3.208, 2.723], [3.77, 5.957, 0.968], [1.926, 8.438, 4.874], [7.023, 0.922, 1.085], [5.8, 5.19, 3.188], [4.306, 5.293, 6.733], [2.865, 2.553, 0.594], [5.502, 6.204, 10.676], [0.329, 7.375, 8.677], [6.572, 3.293, 6.61], [6.32, 6.959, 5.884], [3.947, 9.795, 10.375], [9.105, 1.58, 5.245], [2.915, 11.007, 5.505], [11.962, 5.808, 3.623], [11.178, 10.52, 9.185], [9.043, 8.935, 2.4], [2.288, 11.869, 0.32], [5.762, 10.117, 5.524], [10.108, 8.916, 7.148], [8.47, 5.566, 11.41], [2.675, 10.461, 2.777], [10.793, 4.061, 6.011], [0.914, 2.887, 7.205], [10.746, 1.237, 10.066], [4.452, 7.795, 8.165], [7.191, 11.79, 4.125], [4.969, 11.001, 1.184], [11.162, 3.723, 8.832], [1.042, 5.009, 10.163], [0.14, 1.919, 0.638], [11.185, 9.686, 0.471], [5.664, 3.413, 0.904], [11.375, 7.176, 11.592], [4.478, 7.926, 3.07], [9.931, 6.443, 7.228], [3.451, 2.934, 6.76], [2.743, 5.552, 3.946], [1.266, 5.713, 6.55], [10.997, 4.065, 11.543], [6.937, 7.087, 1.2], [2.539, 7.226, 11.075]], "Te": [[11.109, 2.685, 7.246], [8.677, 1.45, 3.38], [5.21, 1.55, 0.83], [0.348, 8.404, 0.24], [10.413, 10.206, 2.722], [3.199, 10.356, 0.96], [3.201, 0.693, 10.087], [1.328, 10.219, 4.801], [2.523, 5.339, 11.534], [4.499, 7.162, 6.381], [1.669, 1.629, 1.723], [8.695, 7.708, 8.032], [8.869, 1.102, 10.33], [7.654, 10.178, 5.083]]}}, "structure_relaxed_by_dft": {"cubic_cell_side_angstrom": 11.952, "positions_angstrom": {"Bi": [[2.197, 7.308, 3.008], [0.261, 2.526, 10.319], [7.055, 1.126, 6.956], [4.726, 11.256, 4.061], [6.203, 10.137, 9.372], [11.718, 7.483, 6.501], [7.441, 4.547, 2.009], [5.027, 3.049, 4.922], [8.749, 7.309, 11.876], [2.598, 1.166, 6.823], [0.757, 4.059, 4.778], [2.523, 4.857, 7.708], [11.229, 4.168, 1.384], [6.757, 4.699, 9.919], [5.206, 7.559, 0.031], [10.296, 10.768, 7.459], [2.604, 9.023, 9.106], [7.219, 10.742, 0.784], [9.928, 6.798, 3.541], [8.247, 4.333, 6.264], [11.035, 5.641, 9.387], [11.501, 11.09, 10.994], [6.156, 7.176, 3.581], [3.657, 4.299, 2.296]], "O": [[6.712, 11.746, 10.875], [8.397, 11.82, 8.789], [1.173, 5.246, 0.637], [5.033, 0.027, 8.563], [9.67, 10.537, 4.321], [9.417, 3.054, 2.738], [2.939, 1.903, 8.909], [1.182, 9.365, 10.836], [9.794, 6.078, 1.547], [7.902, 10.951, 6.422], [7.538, 5.545, 8.106], [6.928, 2.811, 3.524], [8.056, 5.693, 3.803], [5.222, 0.954, 5.493], [11.539, 8.778, 3.138], [9.251, 11.481, 11.608], [0.412, 9.843, 6.581], [9.13, 7.416, 9.431], [6.846, 8.979, 11.319], [2.284, 11.28, 8.94], [4.445, 1.522, 2.652], [8.796, 2.868, 7.779], [1.144, 3.12, 2.599], [3.636, 5.955, 0.947], [1.743, 8.37, 4.89], [6.997, 1.097, 1.356], [5.545, 5.165, 3.132], [3.373, 6.776, 7.397], [2.713, 2.485, 0.491], [5.476, 6.301, 10.321], [0.309, 7.263, 8.465], [6.241, 3.275, 6.622], [5.752, 6.848, 5.816], [4.219, 9.897, 10.363], [8.484, 1.723, 5.328], [2.826, 10.889, 5.524], [11.614, 5.455, 3.53], [10.882, 10.079, 9.316], [8.899, 8.921, 2.188], [2.375, 11.656, 0.277], [5.712, 9.681, 5.287], [9.752, 8.759, 7.016], [8.251, 5.308, 11.211], [2.491, 10.325, 2.748], [10.577, 3.569, 5.798], [0.569, 1.579, 6.36], [10.525, 1.091, 9.864], [4.765, 8.894, 7.901], [7.042, 11.162, 3.642], [4.938, 10.807, 1.371], [11.579, 3.311, 8.325], [1.164, 4.824, 9.808], [0.027, 1.641, 0.63], [11.045, 9.335, 0.395], [5.506, 3.471, 0.843], [11.209, 6.951, 11.134], [4.207, 7.943, 2.977], [9.627, 6.259, 6.845], [3.06, 3.221, 6.143], [2.597, 5.45, 3.94], [0.921, 5.431, 6.486], [10.865, 3.897, 11.112], [6.844, 6.808, 1.228], [2.302, 7.127, 10.866]], "Te": [[10.674, 2.204, 7.094], [8.391, 1.607, 3.395], [5.195, 1.602, 0.915], [0.521, 8.011, 0.046], [10.342, 10.081, 2.544], [3.187, 10.138, 1.011], [3.636, 0.352, 9.824], [1.211, 10.195, 4.857], [2.514, 5.274, 11.268], [4.345, 8.036, 6.274], [1.603, 1.5, 1.657], [8.372, 7.416, 7.751], [8.614, 0.854, 10.373], [7.726, 9.899, 4.888]]}}, "run_times": ["melt and quench on the learned potential PET-MAD-S 1.6 (with VASP's single points, to correct its pressure), 6 runs (102 atoms): 5,997 to 11,500 s each on 4 vCPUs (AMD EPYC).", "r²SCAN+rVV10 relaxation in VASP, 6 runs (102 atoms): 757 to 1,973 s each on 16 vCPUs (AMD EPYC, Intel Xeon).", "r²SCAN response to a field in VASP, 4 runs (102 atoms): 1,140 to 2,655 s each on 16 vCPUs (AMD EPYC).", "r²SCAN+rVV10 force constants in VASP, 3 runs (102 atoms): 372 to 1,128 s each on 16 vCPUs (AMD EPYC, Intel Xeon).", "r²SCAN+rVV10 elastic constants in VASP, 6 runs (102 atoms): 868 to 1,515 s each on 16 vCPUs (AMD EPYC, Intel Xeon).", "HSE06 levels in VASP, 4 runs (102 atoms): 125 to 335 s each on 16 vCPUs (AMD EPYC, Intel Xeon).", "r²SCAN optical spectrum in VASP, 4 runs (102 atoms): 523 to 1,008 s each on 16 vCPUs (AMD EPYC, Intel Xeon).", "a step, with no result: 2,504 s on 16 vCPUs (Intel Xeon)."]}